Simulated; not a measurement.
{"fragment": "CH2CHCH2", "formula": "C3H5", "covered_by": "Si*, 18 in the cell, or 16.1 a nm²", "face": "CoSi₂(111)", "about": "Part of a network of reactions for the thermal atomic layer deposition of CoSi2 on itself. The slab was cut from the crystal at rev-vdW-DF2's lattice (a = 5.349 Å), and is 10.7 Å thick, with its lowest 50% of atoms held and Si outermost. In rev-vdW-DF2 it had the lowest surface energy of 18 endings of 9 low-index faces that aren't polar, each in its smallest cell, at chemical potentials midway between those of the film's equilibria with its two neighbouring solids. In rev-vdW-DF2's tests of this slab with Cl, CO and an adatom, a finer k-mesh than the energies' moved an energy of adsorption by up to 0.02 eV (1.6%), a wider cell (where the site was the same) by 0.01 eV (1.2%), and more held layers by 0.09 eV (7.5%), where the percentages are of those energies' mean size.", "method": "Plane-wave PAW DFT in our DFT code. rev-vdW-DF2 made the structures and vibrations, from starts that learned potentials proposed, and r²SCAN+rVV10, optB88-vdW and RPBE are single points on those structures. optB88-vdW is close kin to rev-vdW-DF2, so their agreement shows little. RPBE has no dispersion, so it binds large fragments too weakly, to the slab and to each other. A star marks what is adsorbed. Energies are electronic, with no zero-point energy unless they say so. PET-MAD ran with D3 dispersion. The slab is Co36Si72, with its lowest 54 atoms held, in a cell of 1.12 nm² by 30 Å, with a dipole correction. Its k-mesh is 2×2 shifted for structures and 3×3 shifted for energies, which are extrapolated from a Gaussian smearing of 0.2 eV. Each energy had a search for lower electronic states. rev-vdW-DF2's also tested for a magnet, and the other methods have spin only where it found one. In a bond or a structure the slab's atoms are marked (s) and the layer's (l), and z is from the slab's highest atom under the layer alone. Atoms count as bonded within 1.22 times the sum of their covalent radii plus 0.1 Å, and hollows of different stacking aren't told apart. Wavenumbers are with the slab held still, so by the reduced mass the stretch of a bond to one of its atoms is too low, by up to about half where that atom is much the lighter. The layer is held still too, so the stretch of a heavy atom's bond to one of its light atoms can be several times too low. The layer serves as the surface. Its atoms stay near their places in the lowest arrangement found in which all touch the slab, and none of the slab's moves by over about 1.8 Å. Each energy is taken against that layer alone. Whatever the equation names is added to the whole layer. Whether such a layer would form, or last at a process's temperature, isn't tested here.", "the_layer_alone_in_rev-vdW-DF2": {"copies_by_their_bonds": {"Si to 1 Si": 9, "Si to 1 Co and 3 Si": 9}, "contacts_of_bonding_length_between_copies": {"Si–Si": 27}}, "known_errors": ["Against 9 binding energies of H, O and small molecules on Ru, Rh and Ir, derived from measurements, the mean absolute error was 0.33 eV (29% of the mean size) in rev-vdW-DF2, 0.49 (43%) in r²SCAN+rVV10, 0.33 (29%) in optB88-vdW and 0.29 (25%) in RPBE. In rev-vdW-DF2, all of them were too strong. RPBE's error is mostly that of NH₃ and two alkanes, which it binds too weakly or not at all. In rev-vdW-DF2, 7 differences between them of over 0.2 eV (0.61 on average) were 25% off, and 100% had the right sign. So rev-vdW-DF2 missed our pass mark (0.2 eV and 25%, with differences under 50% off and 85% right in sign). Trends between faces are barely tested. No measured case had a halogen, a precursor or a large ligand, or was on Mo or a compound.", "That check is of clean faces. Among spectators only two values were checked, water's binding among O on Ru and CO's barrier to burning among O on Rh (with 0.44 of a layer, against the measured 0.5), and the mean absolute error was 0.18 eV (20% of the mean size) in rev-vdW-DF2, 0.33 (37%) in r²SCAN+rVV10, 0.18 (21%) in optB88-vdW and 0.27 (30%) in RPBE. These are too few for a pass.", "A lower arrangement may exist. A fragment that is no step's reactant has seldom had such a start.", "Of 161 random states and tops on covered faces, a search twice as long from another seed found one lower by over 0.1 eV for 29 (18%), by 1.12 eV at most, and only a higher one for 25. It found one for 1 of the 2 that had none.", "In 14 random cases with no spin in the narrower cells, VASP's r²SCAN+rVV10 gave the saddles' heights over their two ends within 0.008 eV of this program's on average (1.0% of their mean size), and 0.04 eV at worst."], "search": "The learned potential PET-MAD relaxed 112 starts, and then 64 changes to the lowest. Another learned potential relaxed the lowest again, with more starts. DFT relaxed 3 of the proposed structures.", "reaction": "3 CH4(g) → CH2CHCH2* + 3.5 H2(g)", "its_energy_eV": {"covered": {"rev-vdW-DF2": 2.0, "r²SCAN+rVV10": 2.06, "optB88-vdW": 1.98, "RPBE": 3.0, "range": "1.02 eV, 45% of their mean size (0.08 eV without RPBE)", "signs": "agree"}, "clean": {"rev-vdW-DF2": 2.45, "r²SCAN+rVV10": 2.48, "optB88-vdW": 2.53, "RPBE": 3.5}}, "rise_from_the_clean_face_eV": {"rev-vdW-DF2": -0.44, "r²SCAN+rVV10": -0.42, "optB88-vdW": -0.55, "RPBE": -0.5, "range": "0.13 eV, 27% of their mean size (0.13 eV without RPBE)", "signs": "agree"}, "in_rev-vdW-DF2": {"bonded": "C to 1 Si (×3)", "bonded_on_the_clean_face": "C to 1 Co and 1 Si; C to 1 Co; C to 1 Si", "bonds_to_the_slab_Å": {"C1–Si(l)": [1.94], "C4–Si(l)": [2.03], "C6–Si(l)": [1.94]}, "own_bonds_Å": {"C1–H2": 1.1, "C1–H3": 1.1, "C1–C4": 1.55, "C4–H5": 1.1, "C4–C6": 1.55, "C6–H7": 1.1, "C6–H8": 1.1}, "bader_charge_e": -1.6, "bader_charges_e": {"C1": -0.61, "H2": 0.02, "H3": 0.02, "C4": -0.48, "H5": 0.02, "C6": -0.62, "H7": 0.02, "H8": 0.02}, "work_function_eV": {"the_layer_alone": 5.13, "with_it": 4.37}, "structure_Å": "C1 0.00 0.00 4.25; H2 -0.96 -0.43 4.59; H3 0.77 -0.29 4.99; C4 -0.10 1.55 4.19; H5 -0.67 1.88 5.08; C6 1.29 2.23 4.25; H7 1.92 1.71 4.99; H8 1.19 3.28 4.59; Si(l) 0.38 -0.84 2.55; Si(l) -1.19 2.18 2.59; Si(l) 2.21 2.32 2.55"}, "run_times": ["a search for a fragment's layers with the learned potential PET-MAD (134 atoms): 4,875 s on 16 vCPUs (AMD EPYC).", "anneals by molecular dynamics, and relaxations with a learned potential, and not DFT (126 atoms): 145 s on one shared H100.", "relaxations with a learned potential, and not DFT, 2 runs (126 to 134 atoms): 2 to 19 s each on one shared H100.", "rev-vdW-DF2 relaxation of a slab in our DFT code, 6 runs (126 to 134 atoms): 55 to 111 s each on 16 vCPUs (AMD EPYC, Intel Xeon).", "rev-vdW-DF2 single point on a slab in our DFT code, with a search for lower electronic states, 4 runs (126 to 134 atoms): 33 to 537 s each on 16 vCPUs (AMD EPYC).", "a search for a fragment's poses with the learned potential PET-MAD (134 atoms): 896 s on 16 vCPUs (Intel Xeon).", "r²SCAN+rVV10 single point on a slab in our DFT code, with a search for lower electronic states, 2 runs (126 to 134 atoms): 220 to 289 s each on 16 vCPUs (AMD EPYC).", "optB88-vdW single point on a slab in our DFT code, with a search for lower electronic states, 2 runs (126 to 134 atoms): 64 to 121 s each on 16 vCPUs (AMD EPYC).", "RPBE single point on a slab in our DFT code, with a search for lower electronic states, 2 runs (126 to 134 atoms): 60 to 111 s each on 16 vCPUs (AMD EPYC, Intel Xeon).", "rev-vdW-DF2 force constants of an adsorbate by finite differences in our DFT code, 2 runs (134 atoms): 459 to 1,565 s each on 16 vCPUs (AMD EPYC, Intel Xeon)."]}